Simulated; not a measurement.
{"formula": "V2Ni6Ru", "space_group": "C2/m", "property": "magnetic ground state among collinear orders", "method": {"name": "r²SCAN", "program": "dft", "known_error": "On metals of V to Ni other than oxides and halides in our tests, it told rightly whether a magnet has a net moment or is an antiferromagnet in 82 of 96, made strong magnets' net moments 14% too large on average, and gave moments to 13 of 22 that have no magnetic order. Its competing phases and elements may have used any of our builds. Put on one zero, their energies agreed within 0.13 meV per atom in nine of ten, but about one magnetic run in fifty ended in another state."}, "notes": ["The moments are spins alone, and a site's is that within a sphere whose radius is about 0.4 of its atom's shortest bond.", "A label such as Ni1 counts that element's sites, in the structure's order.", "Moments that are too large can reverse the polarisation's sign, as they do in iron.", "In our tests r²SCAN made most magnetic metals' net moments too large, a few by over half. A weak moment can be several times too large, and even a large one may not be real."], "caution": "Some of these results are doubtful; see the notes after them.", "structure": {"cell": {"a": 8.159, "b": 3.497, "c": 7.601, "beta": 110.82}, "sites": [["V", "4i", 0.3312, 0, 0.7707], ["Ni", "4i", 0.0034, 0, 0.6647], ["Ni", "4i", 0.3324, 0, 0.1123], ["Ni", "4i", 0.3333, 0, 0.4467], ["Ru", "2a", 0, 0, 0]], "relaxed_in": "r²SCAN", "starting_structure": "a calculated one from the Alexandria database"}, "values": {"magnetic_order": "ferrimagnetic", "kind_of_order_is_decided_in_this_method": false, "net_moment_μB_per_formula_unit": 1.76, "magnetisation_T": 0.2, "site_moments_μB": {"V": -0.21, "Ni1": 0.38, "Ni2": 0.41, "Ni3": 0.23, "Ru": 0.36}, "spin_polarisation_at_fermi_level_percent": -35, "list_of_orders": [{"order": "the ground state's order (spins opposed in all of the Ni3–V pairs at 2.45 Å)", "energy_meV_per_magnetic_atom": 0}, {"order": "no moments", "energy_meV_per_magnetic_atom": 3.5}]}, "ground_state": {"method": "r²SCAN", "program": "dft", "energy_above_hull_meV_per_atom": 45}, "notes_on_the_results": {"notes": ["By their coarse meshes of k-points, the list's energies can be several meV off.", "The polarisation is averaged over about 0.1 eV, and is negative since it favours the minority spin.", "The magnetic order is undecided, since the lowest states are too close to rank with confidence. One of them has no moments, and the values are for another. Spins are opposed in all of the Ni3–V pairs at 2.45 Å and in all at 2.47 Å. DFT often gives a metal weak moments that the real one lacks, so this one's may not be real.", "This is the lowest state found from 66 collinear starts. The list's distances and energies, per V or Ni or Ru atom, are from rougher runs with fewer k-points, on the structure relaxed from parallel spins. Some spins of a parallel start turned over by themselves, so there is no relaxed parallel state to compare with."]}}